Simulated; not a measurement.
{"formula": "PdPtSb", "space_group": "Pnma", "property": "optical response and colour of a metal", "method": {"name": "r²SCAN", "program": "dft", "known_error": "In our tests on 21 metals, its reflectance near 633 nm missed the measured one by 4 percentage points in the median, but by 19 to 28 in copper, TiN and AuAl₂, and in an earlier test by 38 in VN."}, "notes": ["The spectrum is that of independent particles, without local fields or spin–orbit coupling. The free electrons' damping isn't calculated, but taken as 0.1 eV. The transitions between bands are smeared by 0.1 eV, and their lifetimes, which would smooth peaks and dips, are left out.", "A reflectance is a flat surface's at normal incidence, and the colour is that of its mirror reflection in daylight. They and ε are means over polarisations. The film is free-standing and has that mean ε, and the sunlight is AM1.5G. The sphere is far smaller than the wavelength, and a value for a range is a mean over photon energy. The dip is the lowest clear local minimum from 390 to 750 nm, and its place is only rough.", "The lowest plasmon is taken as the first energy at which ε₁ rises through zero with an ε₂ under 2, or under 5 if that zero is sharp. The strongest peak of energy loss can lie far higher. Over 8 eV ε₁ often grazes zero, so the plasmon can be many eV wide, and another zero could have counted. Its energy hasn't been tested against measurement."], "structure": {"cell": {"a": 7.953, "b": 4.507, "c": 6.144}, "sites": [["Pd", "4c", 0.062, 0.25, 0.127], ["Pt", "4c", 0.4067, 0.25, 0.9191], ["Sb", "4c", 0.2502, 0.25, 0.5343]], "relaxed_in": "r²SCAN", "starting_structure": "a calculated one from the Alexandria database"}, "values": {"unscreened_plasma_energy_of_free_electrons_eV": 4.76, "least_unscreened_plasma_energy_over_polarisations_eV": 3.59, "polarisation_of_plasmon_and_onset": "along b", "lowest_plasmon_eV": 16.15, "interband_onset_eV": null, "reflectance_percent": {"450 nm": 45, "550 nm": 49, "633 nm": 52, "650 nm": 53}, "permittivity_at_633_nm": {"ε1": -2.2, "ε2": 15}, "dip_in_reflectance": {"wavelength_nm": 420, "reflectance_percent": 43}, "interband_ε2": {"0.5 eV": 71, "0.75 eV": 35, "1 eV": 34, "1.25 eV": 26, "1.5 eV": 21, "2 eV": 14, "3 eV": 12, "5 eV": 7.8}, "plasmonic_quality_−ε1/ε2_at_633_nm": 0.15, "colour_CIELAB": {"L*": 76, "a*": 0, "b*": 4, "C*": 4}, "sunlight_absorbed_by_an_opaque_piece_percent": 40, "daylight_through_a_10_nm_film_percent": 30, "width_of_hyperbolic_range_eV": 0.0, "absorption_of_a_small_sphere_in_water_um2_per_um3": {"400 to 700 nm": 18, "700 to 1350 nm": 5.5}, "mean_interband_ε2_from_800_to_2500_nm": 33}, "ground_state": {"method": "r²SCAN", "program": "dft", "energy_above_hull_meV_per_atom": 82, "magnetic_order": "none"}, "notes_on_the_results": {"notes": ["The free electrons' plasma energy is 4.76 eV (4.9 along a, 5.6 along b and 3.6 along c). The plasmon is given for light polarised along b, where the crystal conducts best. That polarisation's ε₁ first rises through zero at 2.90 eV, but with an ε₂ of 10 that is too damped to count as a plasmon. The lowest zero that is sharp, or has little loss, is the plasmon at 16.15 eV.", "For light polarised along b, the ε₂ of the transitions between bands is already over 1 at 0.3 eV, the lowest energy that is looked at, so no onset is given. A clear window, in which it stays under 1 just above the plasmon, is looked for only where the plasmon lies under 5 eV.", "At 633 nm, depending on the polarisation, it reflects 47% along a, 55% along b and 54% along c, a contrast of 8 points.", "The absorption of a small sphere of it in water has no strong, clear peak between 0.5 and 5 eV, but rises to 60 μm² per μm³ by 5 eV. The sphere's plasmon needs ε₁ near −3.5 and a small ε₂.", "From 3.58 eV to 4.52 eV, ε₁ is negative for one polarisation and positive for another, and that is the widest of several such stretches. But to count as hyperbolic it has to be larger in size than ε₂ in both, and no such range is 0.05 eV wide. Within that stretch it comes nearest at 4.16 eV, where ε is −3.3 + 11i along a, 0.83 + 9.1i along b and −0.13 + 9.2i along c."]}, "run_times": {"this_property": ["r²SCAN single point with independent-particle optics (12 atoms, 280 k-points, 140-point k-mesh for the optics, 209 bands, k·p interpolation between the k-points): 5.7 min on 4 vCPUs (Intel Xeon)."]}}